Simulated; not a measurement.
{"formula": "Sr4Rh2Zn3", "space_group": "C2/m", "property": "relaxed structure and formation energy", "method": {"name": "r²SCAN", "program": "dft", "known_error": "On alloys and other crystals with few anions or none in our tests, it missed measured formation enthalpies by 0.05 eV per atom and volumes by 1.5% on average. Its competing phases and elements may have used any of our builds. Put on one zero, their energies agreed within 0.13 meV per atom in nine of ten, but about one magnetic run in fifty ended in another state."}, "notes": ["A learned potential took the relaxation's first steps, and DFT finished it. No distortion of lower symmetry was looked for, except any that an order of spins or orbitals brings, so the crystal may be unstable against one.", "The hull is built from a list of measured and predicted phases of these elements, in the same method. Most of those were relaxed by a learned potential and then loosely by DFT, which in a few left the potential's cell as it was.", "In our tests the cohesive energies of 22 transition metals missed by 0.4 eV per atom on average, and a compound carries its elements' errors in proportion.", "The states at the Fermi level are averaged over about 0.1 eV.", "A label such as Sr1 counts that element's sites, in the structure's order.", "The formation energy is relative to fcc Sr (ferromagnetic in r²SCAN, unlike the real metal; the moments lower that metal by about 8 meV per Sr atom), fcc Rh and hcp Zn.", "Our list of phases has no other structure of this formula, so none was compared."], "values": {"formation_energy_eV_per_atom": -0.327, "energy_above_hull_meV_per_atom": 36, "cohesive_energy_eV_per_atom": 2.82, "band_gap_eV": 0.0, "states_at_fermi_level_per_eV_per_atom": 0.56, "unenhanced_sommerfeld_coefficient_mJ_per_K2_per_mol_of_atoms": 1.33, "density_g_per_cm3": 5.17, "volume_Å3_per_atom": 26.88, "magnetic_order": "none", "dimensions_of_bonding": 3, "is_polar": false, "nearest_neighbours_Å": {"Rh–Zn": 2.53, "Sr–Rh": 2.91}, "neighbours": {"Sr1": "3 Rh (2 at 3.18 and 1 at 3.54 Å), 4 Zn (1 at 3.22, 2 at 3.45 and 1 at 3.59 Å) and 7 Sr at 3.76 to 4.11 Å", "Sr2": "2 Rh at 2.91 and 3.26 Å, 6 Zn (2 at 3.33, 2 at 3.34 and 2 at 3.53 Å) and 4 Sr (1 at 3.56, 1 at 3.79 and 2 at 3.94 Å)", "Rh": "4 Zn (2 at 2.53 and 2 at 2.61 Å), 5 Sr at 2.91 to 3.54 Å and 1 Rh at 3.22 Å", "Zn1": "4 Rh at 2.61 Å, 2 Zn at 2.77 Å and 6 Sr (4 at 3.34 and 2 at 3.59 Å)", "Zn2": "2 Rh at 2.53 Å, 1 Zn at 2.77 Å and 7 Sr at 3.22 to 3.53 Å"}, "lowest_mixture_of_other_formulas": [{"formula": "Sr2RhZn", "space_group": "R3m", "share_of_atoms": 0.778, "formation_energy_eV_per_atom": -0.373, "structure_is_from": "Alexandria"}, {"formula": "SrRhZn3", "space_group": "P4/nmm", "share_of_atoms": 0.139, "formation_energy_eV_per_atom": -0.376, "structure_is_from": "OQMD"}, {"formula": "SrZn2", "space_group": "Imma", "share_of_atoms": 0.083, "formation_energy_eV_per_atom": -0.246, "structure_is_from": "the Materials Project"}], "energy_above_that_mixture_meV_per_atom": 36}, "structure": {"cell": {"a": 16.585, "b": 4.107, "c": 7.562, "beta": 110.09}, "sites": [["Sr", "4i", 0.2304, 0, 0.1897], ["Sr", "4i", 0.4285, 0, 0.6302], ["Rh", "4i", 0.4125, 0, 0.0477], ["Zn", "2a", 0, 0, 0], ["Zn", "4i", 0.0968, 0, 0.7649]], "relaxed_in": "r²SCAN", "before_relaxation": {"source": "a calculated one from the Alexandria database", "space_group": "C2/m", "cell": {"a": 16.633, "b": 4.155, "c": 7.57, "beta": 109.96}, "sites": [["Sr", "4i", 0.2301, 0, 0.1894], ["Sr", "4i", 0.4286, 0, 0.633], ["Rh", "4i", 0.4098, 0, 0.0466], ["Zn", "2a", 0, 0, 0], ["Zn", "4i", 0.0974, 0, 0.7573]]}}, "notes_on_the_results": {"notes": ["The relaxed crystal is itself among the listed phases, one from Alexandria.", "No lower state came from starting with parallel spins."]}, "run_times": {"relaxation_and_ground_state": ["The learned potential PET-MAD, first guess at the structure, which DFT may not use (9 atoms): 16 s on 4 vCPUs (AMD EPYC).", "r²SCAN single point, 2 runs (9 atoms): 13 s (160 k-points, light settings) and 53 s (48 k-points, spin-polarised) on 4 vCPUs.", "r²SCAN single point, 3 runs (9 atoms): from 11 s to 12 s (both of those: 160 k-points, spin-polarised, light settings) on 16 vCPUs (AMD EPYC), summing to 34 s.", "r²SCAN relaxation, 2 runs (9 atoms, 5 steps): 12 s (160 k-points) and 15 s (432 k-points) on 16 vCPUs (AMD EPYC).", "r²SCAN single point with band energies (9 atoms, 200 k-points, bands at 282 k-points): 13 s on 16 vCPUs (AMD EPYC).", "Together these used 25 vCPU-minutes."]}}